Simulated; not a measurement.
{"formula": "RbSeO3F", "space_group": "Pnma", "property": "electric field gradients and quadrupole couplings", "method": {"name": "r²SCAN", "program": "dft", "known_error": "In our tests on 74 crystals, 83 quadrupole couplings of various elements lay typically 10% from the measured ones, and within 25% four times in five, though small ones can be far off."}, "notes": ["The gradients are for atoms at rest. Vzz is the tensor's principal value of largest size. A coupling is the size of eQVzz/h, for the isotope's tabulated quadrupole moment Q (Stone, IAEA, INDC(NDS)-0833, 2021). A site's number counts its element's sites in the structure's order.", "The remaining notes are on the crystal's structure and ground state.", "The gap in r²SCAN is typically 20 to 30% too narrow, by our tests."], "caution": "The crystal's structure or ground state is in some doubt; see the notes after the results.", "structure": {"cell": {"a": 8.395, "b": 6.703, "c": 7.56}, "sites": [["Rb", "4c", 0.1593, 0.25, 0.1738], ["Se", "4c", 0.082, 0.25, 0.692], ["O", "4c", 0.4533, 0.25, 0.9655], ["O", "8d", 0.0986, 0.048, 0.8067], ["F", "4c", 0.2642, 0.25, 0.572]], "relaxed_in": "r²SCAN", "starting_structure": "a guess, made by putting other elements into another crystal's structure, and relaxing or resizing it with learned potentials"}, "values": {"sites": {"Rb": {"Vzz_1e21_V_per_m2": -1.42, "asymmetry": 0.43, "Vzz_axis": "at 20° to its shortest bond (to O)", "isotope": "87Rb", "quadrupole_coupling_size_MHz": 4.59, "highest_NQR_line_MHz": 2.37}, "Se": {"Vzz_1e21_V_per_m2": 20.6, "asymmetry": 0.03}, "O1": {"Vzz_1e21_V_per_m2": 18.2, "asymmetry": 0.21, "isotope": "17O", "quadrupole_coupling_size_MHz": 11.3, "highest_NQR_line_MHz": 3.35}, "O2": {"Vzz_1e21_V_per_m2": 18.1, "asymmetry": 0.2, "isotope": "17O", "quadrupole_coupling_size_MHz": 11.2, "highest_NQR_line_MHz": 3.33}, "F": {"Vzz_1e21_V_per_m2": 20.6, "asymmetry": 0.02}}}, "ground_state": {"method": "r²SCAN", "program": "dft", "energy_above_hull_meV_per_atom": 0, "magnetic_order": "none"}, "notes_on_the_results": {"notes": ["The remaining notes are on the crystal's structure and ground state.", "The crystal's relaxation moved far from the starting structure."]}, "run_times": {"this_property": ["r²SCAN single point with electric field gradients (24 atoms, 96 k-points): 10 s on 16 vCPUs (Intel Xeon)."]}}